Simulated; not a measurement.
{"formula": "CaAl2O4", "space_group": "P2_1/c", "property": "point defect", "of": {"defect": "Al on Ca's site", "site": ["Ca", "4e", 0.0008, 0.2141, 0.128]}, "method": {"name": "r²SCAN supercell at one k-point, searched from several starting structures in PBEsol, relaxed in VASP, given its energies by single points in our DFT code, corrected for its size, and set against HSE06's band edges", "program": "VASP 6.6.1 for the supercells' structures, with our DFT code for their energies, our DFT code for the band edges and the permittivity, and pydefect 0.10.1 for the correction", "known_error": "This sort of defect wasn't checked systematically, but donors' levels deeper than 0.1 eV were 0.4 eV from measured ones on average, and anion vacancies' 0.6 eV; formation energies were 0.5 eV off for Schottky and Frenkel pairs, nearly all in halides, and a like calculation of neutral oxygen vacancies was 0.8 eV off. All those tests but the oxygen vacancies' had VASP's energies for the supercells, and not our DFT code's. The cells weren't relaxed again in our DFT code, which would usually change the energies only slightly. A capture's relaxation and emission peak are more sensitive to that."}, "notes": ["The remaining notes are on the crystal's structure and ground state.", "The measured crystal that matches it was made under high pressure, and may be only metastable at normal pressure.", "A real form can lie above another if it is made at high pressure or temperature. DFT can also misrank two forms, as r²SCAN puts rutile above anatase, and hcp Co above bcc.", "The gap in r²SCAN is typically 20 to 30% too narrow, by our tests."], "caution": "The crystal's structure or ground state is in some doubt; see the notes after the results.", "values": {"host_band_gap_eV": 6.26, "stable_charges": [1, 0, -1], "transition_levels": [{"charges": "+1/0", "above_valence_band_eV": 5.4, "below_conduction_band_eV": 0.86}, {"charges": "0/-1", "above_valence_band_eV": 5.51, "below_conduction_band_eV": 0.75}], "formation_energy_with_fermi_level_at_valence_band_top_eV": {"+1": -2.1, "0": 3.29, "-1": 8.8}, "formation_energy_with_fermi_level_in_mid_gap_eV": 1.03, "growth_for_these_energies": {"favours_the_defect": "most", "chemical_potentials_from_elements_at_0_K_eV": {"Al": 0.0, "Ca": -1.1}, "in_equilibrium_with": ["elemental Al", "solid CaAl₄O₇ from the Materials Project"]}, "opposite_growth": {"chemical_potentials_from_elements_at_0_K_eV": {"Al": -6.66, "Ca": -5.5}, "in_equilibrium_with": ["O₂ gas at 1000 K and 1 bar", "solid Ca₅Al₆O₁₄ from the Materials Project"], "adds_to_formation_energy_eV": 2.26}, "unpaired_electrons": {"+1": 0, "0": 1, "-1": 0}, "capture_of_a_carrier": {"charge_before": 0, "captures": "hole", "zero_phonon_line_eV": 5.4, "relaxation_energy_eV": 1.73, "mean_phonon_energy_meV": 62, "huang_rhys_factor": 27.8, "classical_barrier_to_nonradiative_capture_eV": 1.95, "emission_peak_if_radiative_eV": 3.67, "emission_width_at_300_K_eV": 0.84}}, "structure": {"cell": {"a": 7.937, "b": 8.604, "c": 10.274, "beta": 94.99}, "sites": [["Ca", "4e", 0.0008, 0.2141, 0.128], ["Ca", "4e", 0.4653, 0.2413, 0.1461], ["Al", "4e", 0.1787, 0.5559, 0.1388], ["Al", "4e", 0.2255, 0.0591, 0.3682], ["Al", "4e", 0.2934, 0.6081, 0.6162], ["Al", "4e", 0.304, 0.0976, 0.8901], ["O", "4e", 0.0212, 0.5156, 0.8301], ["O", "4e", 0.151, 0.7424, 0.0726], ["O", "4e", 0.2147, 0.0654, 0.0393], ["O", "4e", 0.23, 0.2442, 0.2921], ["O", "4e", 0.2712, 0.0777, 0.5376], ["O", "4e", 0.2844, 0.5752, 0.2974], ["O", "4e", 0.3495, 0.5665, 0.7824], ["O", "4e", 0.4886, 0.6578, 0.5612]], "relaxed_in": "r²SCAN", "starting_structure": "a measured one from the Crystallography Open Database"}, "ground_state": {"method": "r²SCAN", "program": "our DFT code", "energy_above_hull_meV_per_atom": 10, "magnetic_order": "none"}, "notes_on_the_results": {"notes": ["Charges from +1 to −1 were calculated, in a supercell of 112 atoms whose images lie 11.7 Å apart. There, at one mean-value k-point, away from Γ, VASP relaxed ten defect structures with PBEsol, and then, with r²SCAN, the best at each charge that the defect held. A relaxation stops, often at its first step in the second functional, once it is predicted to gain under 4 meV more in the first or 8 meV in the second, and that gain is counted. One that runs out of steps may have up to 50 meV left. The size correction (after Kumagai and Oba) uses a static permittivity of 7.9 to 11.0 by axis. Of two sites it is on the one that is lowest at a charge of +1, by 0.06 eV in PBEsol. Its other charges were started only there, and on another site its levels may differ.", "Aligned by the mean electrostatic potential, HSE06's valence-band top lies 0.82 eV below r²SCAN's, and its conduction-band bottom 0.19 eV above r²SCAN's, whose gap is 5.26 eV with the supercell's settings. Unless it is said below, a deep level stays put while those edges move, so its depth changes by that edge's shift.", "The formation energies and levels are from single points in our DFT code with r²SCAN, at the same k-point, on the structures that VASP relaxed: the perfect cell's and the defect's at charges of +1, 0 and −1. The elements' energies are our DFT code's too, as the chemical potentials are. The structures, the spins, the orbitals that decide which states count and the relaxation that follows a capture are VASP's. So are r²SCAN's own gap and band edges above, and the energy by which the perfect crystal traps a carrier, which therefore compares only roughly with the energies here.", "At a charge of +1, it has 5 O at 1.90 to 1.99 Å, where Ca had 5 O at 2.33 to 2.73 Å (of which 1 O is now 3.84 Å away), and lies 0.9 Å off the site. At a charge of 0, with one unpaired electron and 47% of the atoms' spin on one Al, it has 5 O at 1.99 to 2.15 Å, where Ca had 5 O at 2.33 to 2.73 Å (of which 1 O is now 3.69 Å away), and lies 0.6 Å off the site. At a charge of −1, it has 2 O at 1.94 to 2.03 Å, where Ca had 5 O at 2.33 to 2.73 Å (of which 3 O are now 2.71 to 3.20 Å away), and lies 0.4 Å off the site.", "At a charge of 0 the defect can capture a hole from the valence-band top, which frees 5.40 eV. The atoms then move, by 3.0 amu^½ Å in mass-weighted distance, and give 1.73 eV to phonons, so the emission peaks at 3.67 eV. Of that relaxation, 0.44 eV is the correction for the cell's size, mostly for the ions' polarisation beyond it. The motion and its forces are only those within the cell. By the forces that set off that motion, the phonons' mean energy is 62 meV, and so the Huang–Rhys factor is 28. That makes the band 0.77 eV wide at half its height in the cold, and 0.84 eV at 300 K. The two states' parabolas cross 1.9 eV up, which is the classical barrier to capture without light. Any error in HSE06's gap passes into these energies. Stiff modes rule the phonons' mean energy, so the Huang–Rhys factor is a lower bound. The hole is taken from its band's edge, though by this method it first traps itself in this crystal, by 1.37 eV, which would lower the zero-phonon line by as much. In our tests in GaN, this method's emission peaks were 0.15 to 0.9 eV too low.", "O₂ is taken as no richer than at 1000 K and 1 bar, and all else is at 0 K. With the Fermi level less than 2.10 eV above the valence-band top its energy is below zero, so it would form until it had pushed the Fermi level back.", "The charge 0 is stable by only 0.05 eV, which is within this method's error, so it may not be stable at all. Places off the site weren't searched at a charge of +1, and so small an ion may lie lower at one. Only the nearest neighbours are listed, so longer bonds may be left out. HSE06 often makes so wide a gap too narrow, by a few tenths of an eV or, in the widest, by over 2 eV, so levels may lie further from one edge or both than is given, and one just inside the true gap may be missed. The edges' error also passes into the formation energies of charged states, and of those with a shallow or localised carrier.", "The remaining notes are on the crystal's structure and ground state.", "The crystal lies 10 meV per atom above another structure of this formula, one from the Materials Project in space group P2_1/m."]}, "run_times": {"this_property": ["Our DFT code, r²SCAN single point (56 atoms, 18 k-points): 10 s on 16 vCPUs (AMD EPYC).", "Our DFT code, r²SCAN single point, 4 runs (112 atoms, 1 k-point): from 42 s (charged cell) to 86 s (spin-polarised) on 4 vCPUs (Intel Xeon), summing to 4.1 min.", "Our DFT code, HSE06 single point with band energies (56 atoms, 8 k-points, bands at 2 k-points): 3.9 min on 16 vCPUs (AMD EPYC).", "Our DFT code, r²SCAN single point with band energies (56 atoms, 36 k-points, bands at 4 k-points): 15 s on 16 vCPUs (AMD EPYC).", "Our DFT code, r²SCAN DFPT Γ-point phonons, permittivity and Born charges with their ground state (56 atoms, 18 k-points, further k-points of its own for the field's response): 2.3 min on 16 vCPUs (AMD EPYC).", "pydefect, finite-size charge corrections, 11 runs: 2 to 3 s each on 4 vCPUs (AMD EPYC), summing to 26 s.", "Its runs, timed or not, include those on the perfect crystal, and any on an element, but not those behind its hull of competing phases."]}}